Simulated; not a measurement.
{"series": "A free film of a compound in the phase polar orthorhombic (Pca2₁) with (010) faces, 6 layers of cations thick, at its crystal's own lattice, with 2 × (HF taken up) on each face of the cell", "what_changes": "the compound", "about": "These values are gathered from the members' own records, and the series may have further members that aren't given here. A pair of members is compared in the methods that have both. The methods disagree on it if two put it in opposite orders, each by more than any stated margin, and it's otherwise too close to tell if one is within that margin. Signs are counted likewise. A percentage is null where the mean size is within the margin. Agreement between methods doesn't show that they're right.", "quantities": [{"quantity": "the mean surface energy of its two faces, against free HF at 0 K, in J/m²", "methods_and_checks": ["Single points, in VASP unless another code is named, on r²SCAN+rVV10 structures that the learned potential PET-MAD searched, at 0 K with static nuclei. One-shot HSE06 is HSE06's energy and levels on r²SCAN+rVV10's orbitals, without self-consistency. It hasn't been checked against measurements. A search with twice the effort, from another seed, found a lower form, by over 0.02 J/m², in 3 of 34 films with an ending or moved ions that keep their phase. The largest gain was 0.09 J/m², or 8% of their mean surface energy. The records give the forms so found, but a film with no such start may have missed as much."], "members": [{"member": "HfO2", "note": "It lies on another cut of the crystal than the one that breaks the fewest bonds, on which it ended higher or left its phase. Like films may lie on either cut, and a difference between them can be mainly due to that. The bare film that its change counts from lies on another cut of the crystal, so that change includes rearranging the film from one cut to the other. The bare film that its change counts from is only metastable, 0.44 J/m² over one that has left the phase, in r²SCAN+rVV10.", "r²SCAN+rVV10": -0.944, "r²SCAN": -1.049, "PBEsol": -0.895, "LDA": -1.139, "one-shot HSE06": -0.911, "HSE06": -0.915}, {"member": "ZrO2", "note": "It lies on another cut of the crystal than the one that breaks the fewest bonds, on which it ended higher or left its phase. Like films may lie on either cut, and a difference between them can be mainly due to that. The bare film that its change counts from lies on another cut of the crystal, so that change includes rearranging the film from one cut to the other. The bare film that its change counts from is only metastable, 0.37 J/m² over one that has left the phase, in r²SCAN+rVV10.", "r²SCAN+rVV10": -0.936, "r²SCAN": -1.028, "PBEsol": -0.874, "LDA": -1.111, "one-shot HSE06": -0.896, "HSE06": -0.9}, {"member": "Hf0.5Zr0.5O2", "note": "It lies on another cut of the crystal than the one that breaks the fewest bonds, on which it ended higher or left its phase. Like films may lie on either cut, and a difference between them can be mainly due to that. The bare film that its change counts from lies on another cut of the crystal, so that change includes rearranging the film from one cut to the other. The bare film that its change counts from is only metastable, 0.40 J/m² over one that has left the phase, in r²SCAN+rVV10.", "r²SCAN+rVV10": -0.942, "r²SCAN": -1.041, "PBEsol": -0.886, "LDA": -1.123, "one-shot HSE06": -0.904, "HSE06": -0.908}], "agreement": {"margin": 0.02, "all methods": {"on_each_member's_sign": {"agree": 3, "disagree": 0}, "on_each_pair's_order": {"agree": 0, "disagree": 0, "too_close_to_tell": 3}}, "r²SCAN against r²SCAN+rVV10": {"on_each_member's_sign": {"agree": 3, "disagree": 0}, "on_each_pair's_order": {"agree": 0, "disagree": 0, "too_close_to_tell": 3}, "mean_difference": -0.0987, "mean_absolute_difference_as_percent_of_the_mean_size": 10.5, "mean_absolute_difference_in_changes_between_members_as_percent_of_their_mean_size": null}, "PBEsol against r²SCAN+rVV10": {"on_each_member's_sign": {"agree": 3, "disagree": 0}, "on_each_pair's_order": {"agree": 0, "disagree": 0, "too_close_to_tell": 3}, "mean_difference": 0.0557, "mean_absolute_difference_as_percent_of_the_mean_size": 5.9, "mean_absolute_difference_in_changes_between_members_as_percent_of_their_mean_size": null}, "LDA against r²SCAN+rVV10": {"on_each_member's_sign": {"agree": 3, "disagree": 0}, "on_each_pair's_order": {"agree": 0, "disagree": 0, "too_close_to_tell": 3}, "mean_difference": -0.184, "mean_absolute_difference_as_percent_of_the_mean_size": 19.5, "mean_absolute_difference_in_changes_between_members_as_percent_of_their_mean_size": null}, "one-shot HSE06 against r²SCAN+rVV10": {"on_each_member's_sign": {"agree": 3, "disagree": 0}, "on_each_pair's_order": {"agree": 0, "disagree": 0, "too_close_to_tell": 3}, "mean_difference": 0.037, "mean_absolute_difference_as_percent_of_the_mean_size": 3.9, "mean_absolute_difference_in_changes_between_members_as_percent_of_their_mean_size": null}, "HSE06 against r²SCAN+rVV10": {"on_each_member's_sign": {"agree": 3, "disagree": 0}, "on_each_pair's_order": {"agree": 0, "disagree": 0, "too_close_to_tell": 3}, "mean_difference": 0.033, "mean_absolute_difference_as_percent_of_the_mean_size": 3.5, "mean_absolute_difference_in_changes_between_members_as_percent_of_their_mean_size": null}}}, {"quantity": "the film's energy over the compound's usual crystal, against free HF at 0 K, in meV per cation", "methods_and_checks": ["Single points, in VASP unless another code is named, on r²SCAN+rVV10 structures that the learned potential PET-MAD searched, at 0 K with static nuclei. One-shot HSE06 is HSE06's energy and levels on r²SCAN+rVV10's orbitals, without self-consistency. It hasn't been checked against measurements. A search with twice the effort, from another seed, found a lower form, by over 0.02 J/m², in 3 of 34 films with an ending or moved ions that keep their phase. The largest gain was 0.09 J/m², or 8% of their mean surface energy. The records give the forms so found, but a film with no such start may have missed as much."], "members": [{"member": "HfO2", "note": "It lies on another cut of the crystal than the one that breaks the fewest bonds, on which it ended higher or left its phase. Like films may lie on either cut, and a difference between them can be mainly due to that. The bare film that its change counts from lies on another cut of the crystal, so that change includes rearranging the film from one cut to the other. The bare film that its change counts from is only metastable, 0.44 J/m² over one that has left the phase, in r²SCAN+rVV10.", "r²SCAN+rVV10": -213.8, "r²SCAN": -225.5, "PBEsol": -185.2, "LDA": -263.4, "one-shot HSE06": -177.5, "HSE06": -178.2}, {"member": "ZrO2", "note": "It lies on another cut of the crystal than the one that breaks the fewest bonds, on which it ended higher or left its phase. Like films may lie on either cut, and a difference between them can be mainly due to that. The bare film that its change counts from lies on another cut of the crystal, so that change includes rearranging the film from one cut to the other. The bare film that its change counts from is only metastable, 0.37 J/m² over one that has left the phase, in r²SCAN+rVV10.", "r²SCAN+rVV10": -226.4, "r²SCAN": -236.9, "PBEsol": -191.6, "LDA": -269.9, "one-shot HSE06": -187.4, "HSE06": -188.3}, {"member": "Hf0.5Zr0.5O2", "note": "It lies on another cut of the crystal than the one that breaks the fewest bonds, on which it ended higher or left its phase. Like films may lie on either cut, and a difference between them can be mainly due to that. The bare film that its change counts from lies on another cut of the crystal, so that change includes rearranging the film from one cut to the other. The bare film that its change counts from is only metastable, 0.40 J/m² over one that has left the phase, in r²SCAN+rVV10.", "r²SCAN+rVV10": -221.7, "r²SCAN": -233.0, "PBEsol": -189.6, "LDA": -267.1, "one-shot HSE06": -183.7, "HSE06": -184.5}], "agreement": {"margin": 3.0, "all methods": {"on_each_member's_sign": {"agree": 3, "disagree": 0}, "on_each_pair's_order": {"agree": 2, "disagree": 0, "too_close_to_tell": 1}}, "r²SCAN against r²SCAN+rVV10": {"on_each_member's_sign": {"agree": 3, "disagree": 0}, "on_each_pair's_order": {"agree": 3, "disagree": 0}, "mean_difference": -11.2, "mean_absolute_difference_as_percent_of_the_mean_size": 5.1, "mean_absolute_difference_in_changes_between_members_as_percent_of_their_mean_size": 9.5}, "PBEsol against r²SCAN+rVV10": {"on_each_member's_sign": {"agree": 3, "disagree": 0}, "on_each_pair's_order": {"agree": 2, "disagree": 0, "too_close_to_tell": 1}, "mean_difference": 31.8, "mean_absolute_difference_as_percent_of_the_mean_size": 14.4, "mean_absolute_difference_in_changes_between_members_as_percent_of_their_mean_size": 49.2}, "LDA against r²SCAN+rVV10": {"on_each_member's_sign": {"agree": 3, "disagree": 0}, "on_each_pair's_order": {"agree": 2, "disagree": 0, "too_close_to_tell": 1}, "mean_difference": -46.2, "mean_absolute_difference_as_percent_of_the_mean_size": 20.9, "mean_absolute_difference_in_changes_between_members_as_percent_of_their_mean_size": 48.4}, "one-shot HSE06 against r²SCAN+rVV10": {"on_each_member's_sign": {"agree": 3, "disagree": 0}, "on_each_pair's_order": {"agree": 3, "disagree": 0}, "mean_difference": 37.8, "mean_absolute_difference_as_percent_of_the_mean_size": 17.1, "mean_absolute_difference_in_changes_between_members_as_percent_of_their_mean_size": 21.4}, "HSE06 against r²SCAN+rVV10": {"on_each_member's_sign": {"agree": 3, "disagree": 0}, "on_each_pair's_order": {"agree": 3, "disagree": 0}, "mean_difference": 37.0, "mean_absolute_difference_as_percent_of_the_mean_size": 16.8, "mean_absolute_difference_in_changes_between_members_as_percent_of_their_mean_size": 19.8}}}, {"quantity": "the film's gap, in eV", "methods_and_checks": ["Single points, in VASP unless another code is named, on r²SCAN+rVV10 structures that the learned potential PET-MAD searched, at 0 K with static nuclei. One-shot HSE06 is HSE06's energy and levels on r²SCAN+rVV10's orbitals, without self-consistency. The crystals' ionisation energies in HSE06, one-shot or self-consistent, against 9 from photoemission on oxides and GaN: 7% off on average (our mark is 10%), and 3 are too large in size; the changes between them are 71% off (mark 50%), and 24 of 27 go the right way. This missed our marks. A search with twice the effort, from another seed, found a lower form, by over 0.02 J/m², in 3 of 34 films with an ending or moved ions that keep their phase. The largest gain was 0.09 J/m², or 8% of their mean surface energy. The records give the forms so found, but a film with no such start may have missed as much. With hydrogen on the faces, the levels depend on which of several nearly tied arrangements is lowest. In 33 of our first 94 watered films with several forms, those within 0.1 eV of each other differed by over 0.5 eV in the vacuum's step, and by up to 1.9 eV, or 30% of an ionisation energy. One-shot gaps are wider than self-consistent ones by 10% in TiO2, 32% in CeO2, and within 5% of them in our other compounds that had both."], "members": [{"member": "HfO2", "note": "It lies on another cut of the crystal than the one that breaks the fewest bonds, on which it ended higher or left its phase. Like films may lie on either cut, and a difference between them can be mainly due to that. The bare film that its change counts from lies on another cut of the crystal, so that change includes rearranging the film from one cut to the other. The bare film that its change counts from is only metastable, 0.44 J/m² over one that has left the phase, in r²SCAN+rVV10.", "r²SCAN+rVV10": 5.05, "one-shot HSE06": 6.32, "HSE06": 6.23}, {"member": "ZrO2", "note": "It lies on another cut of the crystal than the one that breaks the fewest bonds, on which it ended higher or left its phase. Like films may lie on either cut, and a difference between them can be mainly due to that. The bare film that its change counts from lies on another cut of the crystal, so that change includes rearranging the film from one cut to the other. The bare film that its change counts from is only metastable, 0.37 J/m² over one that has left the phase, in r²SCAN+rVV10.", "r²SCAN+rVV10": 4.48, "one-shot HSE06": 5.72, "HSE06": 5.63}, {"member": "Hf0.5Zr0.5O2", "note": "It lies on another cut of the crystal than the one that breaks the fewest bonds, on which it ended higher or left its phase. Like films may lie on either cut, and a difference between them can be mainly due to that. The bare film that its change counts from lies on another cut of the crystal, so that change includes rearranging the film from one cut to the other. The bare film that its change counts from is only metastable, 0.40 J/m² over one that has left the phase, in r²SCAN+rVV10.", "r²SCAN+rVV10": 4.61, "one-shot HSE06": 5.86, "HSE06": 5.77}], "agreement": {"margin": 0.05, "all methods": {"on_each_member's_sign": {"agree": 3, "disagree": 0}, "on_each_pair's_order": {"agree": 3, "disagree": 0}}, "one-shot HSE06 against r²SCAN+rVV10": {"on_each_member's_sign": {"agree": 3, "disagree": 0}, "on_each_pair's_order": {"agree": 3, "disagree": 0}, "mean_difference": 1.25, "mean_absolute_difference_as_percent_of_the_mean_size": 26.6, "mean_absolute_difference_in_changes_between_members_as_percent_of_their_mean_size": 5.3}, "HSE06 against r²SCAN+rVV10": {"on_each_member's_sign": {"agree": 3, "disagree": 0}, "on_each_pair's_order": {"agree": 3, "disagree": 0}, "mean_difference": 1.16, "mean_absolute_difference_as_percent_of_the_mean_size": 24.7, "mean_absolute_difference_in_changes_between_members_as_percent_of_their_mean_size": 5.3}}}, {"quantity": "the crystal's ionisation energy through the film's faces, as their mean, in eV", "methods_and_checks": ["Single points, in VASP unless another code is named, on r²SCAN+rVV10 structures that the learned potential PET-MAD searched, at 0 K with static nuclei. One-shot HSE06 is HSE06's energy and levels on r²SCAN+rVV10's orbitals, without self-consistency. The crystals' ionisation energies in HSE06, one-shot or self-consistent, against 9 from photoemission on oxides and GaN: 7% off on average (our mark is 10%), and 3 are too large in size; the changes between them are 71% off (mark 50%), and 24 of 27 go the right way. This missed our marks. A search with twice the effort, from another seed, found a lower form, by over 0.02 J/m², in 3 of 34 films with an ending or moved ions that keep their phase. The largest gain was 0.09 J/m², or 8% of their mean surface energy. The records give the forms so found, but a film with no such start may have missed as much. With hydrogen on the faces, the levels depend on which of several nearly tied arrangements is lowest. In 33 of our first 94 watered films with several forms, those within 0.1 eV of each other differed by over 0.5 eV in the vacuum's step, and by up to 1.9 eV, or 30% of an ionisation energy. One-shot gaps are wider than self-consistent ones by 10% in TiO2, 32% in CeO2, and within 5% of them in our other compounds that had both."], "members": [{"member": "HfO2", "note": "It lies on another cut of the crystal than the one that breaks the fewest bonds, on which it ended higher or left its phase. Like films may lie on either cut, and a difference between them can be mainly due to that. The bare film that its change counts from lies on another cut of the crystal, so that change includes rearranging the film from one cut to the other. The bare film that its change counts from is only metastable, 0.44 J/m² over one that has left the phase, in r²SCAN+rVV10.", "r²SCAN+rVV10": 6.79, "one-shot HSE06": 7.55, "HSE06": 7.56}, {"member": "ZrO2", "note": "It lies on another cut of the crystal than the one that breaks the fewest bonds, on which it ended higher or left its phase. Like films may lie on either cut, and a difference between them can be mainly due to that. The bare film that its change counts from lies on another cut of the crystal, so that change includes rearranging the film from one cut to the other. The bare film that its change counts from is only metastable, 0.37 J/m² over one that has left the phase, in r²SCAN+rVV10.", "r²SCAN+rVV10": 6.96, "one-shot HSE06": 7.7, "HSE06": 7.71}, {"member": "Hf0.5Zr0.5O2", "note": "It lies on another cut of the crystal than the one that breaks the fewest bonds, on which it ended higher or left its phase. Like films may lie on either cut, and a difference between them can be mainly due to that. The bare film that its change counts from lies on another cut of the crystal, so that change includes rearranging the film from one cut to the other. The bare film that its change counts from is only metastable, 0.40 J/m² over one that has left the phase, in r²SCAN+rVV10.", "r²SCAN+rVV10": 6.88, "one-shot HSE06": 7.63, "HSE06": 7.64}], "agreement": {"margin": 0.05, "all methods": {"on_each_member's_sign": {"agree": 3, "disagree": 0}, "on_each_pair's_order": {"agree": 3, "disagree": 0}}, "one-shot HSE06 against r²SCAN+rVV10": {"on_each_member's_sign": {"agree": 3, "disagree": 0}, "on_each_pair's_order": {"agree": 3, "disagree": 0}, "mean_difference": 0.75, "mean_absolute_difference_as_percent_of_the_mean_size": 10.9, "mean_absolute_difference_in_changes_between_members_as_percent_of_their_mean_size": 11.8}, "HSE06 against r²SCAN+rVV10": {"on_each_member's_sign": {"agree": 3, "disagree": 0}, "on_each_pair's_order": {"agree": 3, "disagree": 0}, "mean_difference": 0.76, "mean_absolute_difference_as_percent_of_the_mean_size": 11.1, "mean_absolute_difference_in_changes_between_members_as_percent_of_their_mean_size": 11.8}}}, {"quantity": "the energy of the change from the bare film, against free HF at 0 K, in eV for each (HF taken up)", "methods_and_checks": ["Single points, in VASP unless another code is named, on r²SCAN+rVV10 structures that the learned potential PET-MAD searched, at 0 K with static nuclei. One-shot HSE06 is HSE06's energy and levels on r²SCAN+rVV10's orbitals, without self-consistency. It hasn't been checked against measurements. A search with twice the effort, from another seed, found a lower form, by over 0.02 J/m², in 3 of 34 films with an ending or moved ions that keep their phase. The largest gain was 0.09 J/m², or 8% of their mean surface energy. The records give the forms so found, but a film with no such start may have missed as much."], "members": [{"member": "HfO2", "note": "It lies on another cut of the crystal than the one that breaks the fewest bonds, on which it ended higher or left its phase. Like films may lie on either cut, and a difference between them can be mainly due to that. The bare film that its change counts from lies on another cut of the crystal, so that change includes rearranging the film from one cut to the other. The bare film that its change counts from is only metastable, 0.44 J/m² over one that has left the phase, in r²SCAN+rVV10.", "r²SCAN+rVV10": -2.69, "r²SCAN": -2.57, "PBEsol": -2.309, "LDA": -2.686, "one-shot HSE06": -2.337, "HSE06": -2.336}, {"member": "ZrO2", "note": "It lies on another cut of the crystal than the one that breaks the fewest bonds, on which it ended higher or left its phase. Like films may lie on either cut, and a difference between them can be mainly due to that. The bare film that its change counts from lies on another cut of the crystal, so that change includes rearranging the film from one cut to the other. The bare film that its change counts from is only metastable, 0.37 J/m² over one that has left the phase, in r²SCAN+rVV10.", "r²SCAN+rVV10": -2.535, "r²SCAN": -2.419, "PBEsol": -2.162, "LDA": -2.544, "one-shot HSE06": -2.212, "HSE06": -2.213}, {"member": "Hf0.5Zr0.5O2", "note": "It lies on another cut of the crystal than the one that breaks the fewest bonds, on which it ended higher or left its phase. Like films may lie on either cut, and a difference between them can be mainly due to that. The bare film that its change counts from lies on another cut of the crystal, so that change includes rearranging the film from one cut to the other. The bare film that its change counts from is only metastable, 0.40 J/m² over one that has left the phase, in r²SCAN+rVV10.", "r²SCAN+rVV10": -2.606, "r²SCAN": -2.489, "PBEsol": -2.23, "LDA": -2.609, "one-shot HSE06": -2.269, "HSE06": -2.269}], "agreement": {"margin": 0.03, "all methods": {"on_each_member's_sign": {"agree": 3, "disagree": 0}, "on_each_pair's_order": {"agree": 3, "disagree": 0}}, "r²SCAN against r²SCAN+rVV10": {"on_each_member's_sign": {"agree": 3, "disagree": 0}, "on_each_pair's_order": {"agree": 3, "disagree": 0}, "mean_difference": 0.118, "mean_absolute_difference_as_percent_of_the_mean_size": 4.5, "mean_absolute_difference_in_changes_between_members_as_percent_of_their_mean_size": 2.6}, "PBEsol against r²SCAN+rVV10": {"on_each_member's_sign": {"agree": 3, "disagree": 0}, "on_each_pair's_order": {"agree": 3, "disagree": 0}, "mean_difference": 0.377, "mean_absolute_difference_as_percent_of_the_mean_size": 14.4, "mean_absolute_difference_in_changes_between_members_as_percent_of_their_mean_size": 5.2}, "LDA against r²SCAN+rVV10": {"on_each_member's_sign": {"agree": 3, "disagree": 0}, "on_each_pair's_order": {"agree": 3, "disagree": 0}, "mean_difference": -0.00267, "mean_absolute_difference_as_percent_of_the_mean_size": 0.2, "mean_absolute_difference_in_changes_between_members_as_percent_of_their_mean_size": 8.4}, "one-shot HSE06 against r²SCAN+rVV10": {"on_each_member's_sign": {"agree": 3, "disagree": 0}, "on_each_pair's_order": {"agree": 3, "disagree": 0}, "mean_difference": 0.338, "mean_absolute_difference_as_percent_of_the_mean_size": 12.9, "mean_absolute_difference_in_changes_between_members_as_percent_of_their_mean_size": 19.4}, "HSE06 against r²SCAN+rVV10": {"on_each_member's_sign": {"agree": 3, "disagree": 0}, "on_each_pair's_order": {"agree": 3, "disagree": 0}, "mean_difference": 0.338, "mean_absolute_difference_as_percent_of_the_mean_size": 12.9, "mean_absolute_difference_in_changes_between_members_as_percent_of_their_mean_size": 20.6}}}, {"quantity": "the mean surface stress, in N/m", "methods_and_checks": ["Single points, in VASP unless another code is named, on r²SCAN+rVV10 structures that the learned potential PET-MAD searched, at 0 K with static nuclei. One-shot HSE06 is HSE06's energy and levels on r²SCAN+rVV10's orbitals, without self-consistency. It hasn't been checked against measurements. A search with twice the effort, from another seed, found a lower form, by over 0.02 J/m², in 3 of 34 films with an ending or moved ions that keep their phase. The largest gain was 0.09 J/m², or 8% of their mean surface energy. The records give the forms so found, but a film with no such start may have missed as much."], "members": [{"member": "HfO2", "note": "It lies on another cut of the crystal than the one that breaks the fewest bonds, on which it ended higher or left its phase. Like films may lie on either cut, and a difference between them can be mainly due to that. The bare film that its change counts from lies on another cut of the crystal, so that change includes rearranging the film from one cut to the other. The bare film that its change counts from is only metastable, 0.44 J/m² over one that has left the phase, in r²SCAN+rVV10.", "r²SCAN+rVV10": -0.28}, {"member": "ZrO2", "note": "It lies on another cut of the crystal than the one that breaks the fewest bonds, on which it ended higher or left its phase. Like films may lie on either cut, and a difference between them can be mainly due to that. The bare film that its change counts from lies on another cut of the crystal, so that change includes rearranging the film from one cut to the other. The bare film that its change counts from is only metastable, 0.37 J/m² over one that has left the phase, in r²SCAN+rVV10.", "r²SCAN+rVV10": -0.08}, {"member": "Hf0.5Zr0.5O2", "note": "It lies on another cut of the crystal than the one that breaks the fewest bonds, on which it ended higher or left its phase. Like films may lie on either cut, and a difference between them can be mainly due to that. The bare film that its change counts from lies on another cut of the crystal, so that change includes rearranging the film from one cut to the other. The bare film that its change counts from is only metastable, 0.40 J/m² over one that has left the phase, in r²SCAN+rVV10.", "r²SCAN+rVV10": -0.1}]}, {"quantity": "the polar shift in the film's middle, as a percentage of the crystal's", "methods_and_checks": ["Single points, in VASP unless another code is named, on r²SCAN+rVV10 structures that the learned potential PET-MAD searched, at 0 K with static nuclei. One-shot HSE06 is HSE06's energy and levels on r²SCAN+rVV10's orbitals, without self-consistency. It hasn't been checked against measurements. A search with twice the effort, from another seed, found a lower form, by over 0.02 J/m², in 3 of 34 films with an ending or moved ions that keep their phase. The largest gain was 0.09 J/m², or 8% of their mean surface energy. The records give the forms so found, but a film with no such start may have missed as much. With hydrogen on the faces, the levels depend on which of several nearly tied arrangements is lowest. In 33 of our first 94 watered films with several forms, those within 0.1 eV of each other differed by over 0.5 eV in the vacuum's step, and by up to 1.9 eV, or 30% of an ionisation energy."], "members": [{"member": "HfO2", "note": "It lies on another cut of the crystal than the one that breaks the fewest bonds, on which it ended higher or left its phase. Like films may lie on either cut, and a difference between them can be mainly due to that. The bare film that its change counts from lies on another cut of the crystal, so that change includes rearranging the film from one cut to the other. The bare film that its change counts from is only metastable, 0.44 J/m² over one that has left the phase, in r²SCAN+rVV10.", "r²SCAN+rVV10": 98.0}, {"member": "ZrO2", "note": "It lies on another cut of the crystal than the one that breaks the fewest bonds, on which it ended higher or left its phase. Like films may lie on either cut, and a difference between them can be mainly due to that. The bare film that its change counts from lies on another cut of the crystal, so that change includes rearranging the film from one cut to the other. The bare film that its change counts from is only metastable, 0.37 J/m² over one that has left the phase, in r²SCAN+rVV10.", "r²SCAN+rVV10": 95.0}, {"member": "Hf0.5Zr0.5O2", "note": "It lies on another cut of the crystal than the one that breaks the fewest bonds, on which it ended higher or left its phase. Like films may lie on either cut, and a difference between them can be mainly due to that. The bare film that its change counts from lies on another cut of the crystal, so that change includes rearranging the film from one cut to the other. The bare film that its change counts from is only metastable, 0.40 J/m² over one that has left the phase, in r²SCAN+rVV10.", "r²SCAN+rVV10": 97.0}]}]}